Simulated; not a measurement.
{"formula": "TiMnB4", "space_group": "P6/mmm", "property": "optical response and colour of a metal", "method": {"name": "r²SCAN", "program": "dft", "known_error": "In our tests on 21 metals, its reflectance near 633 nm missed the measured one by 4 percentage points in the median, but by 19 to 28 in copper, TiN and AuAl₂, and in an earlier test by 38 in VN."}, "notes": ["The spectrum is that of independent particles, without local fields or spin–orbit coupling. The free electrons' damping isn't calculated, but taken as 0.1 eV. The transitions between bands are smeared by 0.1 eV, and their lifetimes, which would smooth peaks and dips, are left out.", "A reflectance is a flat surface's at normal incidence, and the colour is that of its mirror reflection in daylight. They and ε are means over polarisations. The film is free-standing and has that mean ε, and the sunlight is AM1.5G. The sphere is far smaller than the wavelength, and a value for a range is a mean over photon energy.", "These are the figures of the magnetic order that is given, and can change much with that order. The plasma energy and colour can be far off if the moments are false.", "The lowest plasmon is taken as the first energy at which ε₁ rises through zero with an ε₂ under 2, or under 5 if that zero is sharp. The strongest peak of energy loss can lie far higher. Over 8 eV ε₁ often grazes zero, so the plasmon can be many eV wide, and another zero could have counted. Its energy hasn't been tested against measurement.", "The remaining notes are on the crystal's structure and ground state.", "r²SCAN can give a metal moments that are too large, or that the real one lacks, and can choose the wrong order."], "values": {"unscreened_plasma_energy_of_free_electrons_eV": 2.93, "least_unscreened_plasma_energy_over_polarisations_eV": 2.35, "polarisation_of_plasmon_and_onset": "across c", "lowest_plasmon_eV": 23.88, "interband_onset_eV": null, "reflectance_percent": {"450 nm": 47, "550 nm": 54, "633 nm": 54, "650 nm": 54}, "permittivity_at_633_nm": {"ε1": 0.75, "ε2": 22}, "interband_ε2": {"0.5 eV": 56, "0.75 eV": 44, "1 eV": 36, "1.25 eV": 37, "1.5 eV": 29, "2 eV": 21, "3 eV": 12, "5 eV": 8.5}, "colour_CIELAB": {"L*": 78, "a*": -1, "b*": 6, "C*": 7}, "sunlight_absorbed_by_an_opaque_piece_percent": 44, "daylight_through_a_10_nm_film_percent": 23, "width_of_hyperbolic_range_eV": 0.0, "absorption_of_a_small_sphere_in_water_um2_per_um3": {"400 to 700 nm": 16, "700 to 1350 nm": 4.6}, "mean_interband_ε2_from_800_to_2500_nm": 39}, "structure": {"cell": {"a": 3.015, "c": 6.215}, "sites": [["Ti", "1a", 0, 0, 0], ["Mn", "1b", 0, 0, 0.5], ["B", "4h", "1/3", "2/3", 0.2557]], "relaxed_in": "r²SCAN", "starting_structure": "a calculated one from the Open Quantum Materials Database"}, "ground_state": {"method": "r²SCAN", "program": "dft", "energy_above_hull_meV_per_atom": 2, "magnetic_order": "antiferromagnetic"}, "notes_on_the_results": {"notes": ["The free electrons' plasma energy is 2.93 eV (3.2 across c and 2.3 along c). The plasmon is given for light polarised across c, where the crystal conducts best. That polarisation's ε₁ first rises through zero at 0.72 eV, but with an ε₂ of 44 that is too damped to count as a plasmon. The lowest zero that is sharp, or has little loss, is the plasmon at 23.88 eV.", "For light polarised across c, the ε₂ of the transitions between bands is already over 1 at 0.3 eV, the lowest energy that is looked at, so no onset is given. A clear window, in which it stays under 1 just above the plasmon, is looked for only where the plasmon lies under 5 eV.", "At 633 nm, by axis, ε is 2.1 + 20i across c and −2.0 + 26i along c. Depending on the polarisation, it reflects 52% across c and 59% along c, a contrast of 8 points by the unrounded values.", "The absorption of a small sphere of it in water has no strong, clear peak between 0.5 and 5 eV, but rises to 48 μm² per μm³ by 5 eV. The sphere's plasmon needs ε₁ near −3.5 and a small ε₂.", "From 5.60 eV to 7.83 eV, ε₁ is negative for one polarisation and positive for another, and that is the widest of several such stretches. But to count as hyperbolic it has to be larger in size than ε₂ in both, and no such range is 0.05 eV wide. Within that stretch it comes nearest at 6.20 eV, where ε is 3.1 + 6.7i across c and −2.7 + 8.9i along c."]}, "run_times": {"this_property": ["r²SCAN single point with independent-particle optics (12 atoms, 1,024 k-points, 96 bands, k·p interpolation between the k-points, spin-polarised): 2.1 min on 4 vCPUs (AMD EPYC)."]}}